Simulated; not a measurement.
{"formula": "Ti3NbN4", "space_group": "Pm-3m", "property": "optical response and colour of a metal", "method": {"name": "r²SCAN", "program": "dft", "known_error": "In our tests on 21 metals, its reflectance near 633 nm missed the measured one by 4 percentage points in the median, but by 19 to 28 in copper, TiN and AuAl₂, and in an earlier test by 38 in VN."}, "notes": ["The spectrum is that of independent particles, without local fields or spin–orbit coupling. The free electrons' damping isn't calculated, but taken as 0.1 eV. The transitions between bands are smeared by 0.1 eV, and their lifetimes, which would smooth peaks and dips, are left out.", "A reflectance is a flat surface's at normal incidence, and the colour is that of its mirror reflection in daylight. They and ε are means over polarisations. The film is free-standing and has that mean ε, and the sunlight is AM1.5G. The sphere is far smaller than the wavelength, and a value for a range is a mean over photon energy.", "The lowest plasmon is taken as the first energy at which ε₁ rises through zero with an ε₂ under 2, or under 5 if that zero is sharp. The strongest peak of energy loss can lie far higher."], "structure": {"cell": {"a": 4.285}, "sites": [["Ti", "3c", 0, 0.5, 0.5], ["Nb", "1a", 0, 0, 0], ["N", "1b", 0.5, 0.5, 0.5], ["N", "3d", 0.5, 0, 0]], "relaxed_in": "r²SCAN", "starting_structure": "an ordered model of a disordered alloy, made by putting other elements into a structure from the Materials Project or the Crystallography Open Database and relaxing it with the learned potential PET-OMat"}, "values": {"unscreened_plasma_energy_of_free_electrons_eV": 8.37, "lowest_plasmon_eV": 3.03, "interband_onset_eV": null, "width_of_clear_window_above_plasmon_eV": 0.0, "reflectance_percent": {"450 nm": 52, "550 nm": 81, "633 nm": 90, "650 nm": 91}, "permittivity_at_633_nm": {"ε1": -13, "ε2": 2.7}, "interband_ε2": {"0.5 eV": 36, "0.75 eV": 14, "1 eV": 7.1, "1.25 eV": 5.3, "1.5 eV": 3.8, "2 eV": 1.8, "3 eV": 2.0, "5 eV": 5.6}, "plasmonic_quality_−ε1/ε2_at_633_nm": 4.9, "colour_CIELAB": {"L*": 92, "a*": -3, "b*": 25, "C*": 25}, "sunlight_absorbed_by_an_opaque_piece_percent": 18, "daylight_through_a_10_nm_film_percent": 61, "absorption_of_a_small_sphere_in_water_um2_per_um3": {"400 to 700 nm": 49, "700 to 1350 nm": 1.1}, "mean_interband_ε2_from_800_to_2500_nm": 11}, "ground_state": {"method": "r²SCAN", "program": "dft", "energy_above_hull_meV_per_atom": 61, "magnetic_order": "none"}, "notes_on_the_results": {"notes": ["With the transitions between bands, the lowest plasmon lies at 3.03 eV, where the mean ε₁ rises through zero and ε₂, with the free electrons' part, is 2.3. With such a loss a zero counts only if its width is under a fifth of its energy, and this one's width is 0.50 eV.", "Up to 8 eV, the mean ε₂ of the transitions between bands has a local peak of 9.9 at 7.0 eV. It is already over 1 at 0.3 eV, the lowest energy that is looked at, so no onset is given. It is over 1 at the plasmon, so no clear window, in which it would stay under 1, opens there.", "Between 0.5 and 5 eV, a small sphere of it in water absorbs with its most prominent peak at 2.65 eV, where its cross-section for each volume is 118 μm² per μm³ and ε is −3.4 + 2.4i. The sphere's plasmon needs ε₁ near −3.5 and a small ε₂."]}, "run_times": {"this_property": ["r²SCAN single point with independent-particle optics (8 atoms, 686 k-points, 48 empty bands): 3.1 min on 4 vCPUs (AMD EPYC)."]}}